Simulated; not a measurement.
{"formula": "FeCoB", "space_group": "Fmmm", "property": "magnetocrystalline anisotropy and orbital moments", "method": {"name": "r²SCAN with spin–orbit coupling, in the projected form, by second variation, summed by tetrahedra", "program": "dft", "known_error": "On 20 ferromagnetic metals in our tests, given their measured structures and orders, it had the measured easy direction for 16 and the anisotropy constant within a factor of two for 10, but another order can reverse its sign. r²SCAN has no unique form for spins that can tilt. On 60 random magnets with small cells, in the DFT code but with smearing, older PAW data and coarser k-meshes, the spin–orbit part in its multicollinear form, which we trust less, differed from the projected form's by a median of 21%, and had the other sign for 6. In the projected form, second variation came within 10% of self-consistent runs for 56 of the 58 of those that had both."}, "notes": ["The anisotropy field is 2K/M, the magnetic hardness is √(K/μ₀M²), and the bound on the energy product is for a coercivity as large as that field.", "The anisotropy is for 0 K, and includes the dipolar energy. We haven't tested the orbital moments against measurements.", "The remaining notes are on the crystal's structure and ground state.", "r²SCAN puts the magnetic metals Cr, Fe and Co too low in energy beside many of their compounds, so one that has been made can seem unstable, most of all where that element is among its competing phases.", "r²SCAN can give a metal moments that are too large, or that the real one lacks, and can choose the wrong order."], "values": {"anisotropy_constant_MJ_per_m3": 0.62, "anisotropy_energy_meV_per_magnetic_atom": 0.051, "easy_axis": "a", "hard_axis": "b", "direction_is_clear_of_the_k_point_error": true, "anisotropy_field_T": 0.97, "magnetic_hardness_parameter": 0.55, "bound_on_the_energy_product_kJ_per_m3": 519, "spin_magnetisation_T": 1.61, "orbital_moments_μB": {"spins along a": {"Fe": 0.037, "Co": 0.056, "B": -0.002}, "spins along c": {"Fe": 0.045, "Co": 0.044, "B": -0.001}}}, "structure": {"cell": {"a": 4.163, "b": 7.084, "c": 7.185}, "sites": [["Fe", "8h", 0, 0.1645, 0], ["Co", "8i", 0, 0, 0.3334], ["B", "8f", 0.25, 0.25, 0.25]], "relaxed_in": "r²SCAN", "starting_structure": "a calculated one from the Materials Project"}, "ground_state": {"method": "r²SCAN", "program": "dft", "energy_above_hull_meV_per_atom": 45, "magnetic_order": "ferromagnetic"}, "notes_on_the_results": {"notes": ["Spin–orbit coupling is added to the collinear state by second variation. In r²SCAN the spin moments within atomic spheres are Fe 2.41, Co 1.50, B −0.12 μB. The magnetic atoms are taken to be those of Fe and Co.", "The easiest direction is a. Spins along c cost 0.051 meV per magnetic atom more, and along b, the hardest, 0.065. The barrier between the first two is K = 0.62 MJ/m³, to within about 0.07 from the k-points and how they are summed.", "In meV per magnetic atom, the energy along c less that along a is made of +0.0283 from spin–orbit coupling in second variation with smearing, +0.0080 from removing the smearing and +0.0151 from the dipolar fields between the atoms (without a sample's shape). Half the change in each element's spin–orbit energy is Fe −0.0327, Co +0.0597, B +0.0000. That splits what two elements cause together equally between them, and would add up to the first part if second order were exact.", "Orbital moments are means over a site's atoms, projected on orthogonalised (Löwdin) atomic orbitals, in second variation, and positive where parallel to the atom's spin.", "The dipolar part is summed over the spin density of the run without spin–orbit coupling. It leaves out each atom's field on itself, taking an atom to be all the points that lie nearest to it. With touching spheres as the atoms, it would be +0.0150 meV per magnetic atom, in place of +0.0151.", "In its projected form, r²SCAN sees the spin density only along the direction that is being tested, so a tilt of the spins away from that direction has no exchange field.", "The finest k-mesh has 5,832 points. The directions' energies are summed on it by tetrahedra, which have no smearing but converge more slowly with the k-mesh. The density, the spin and orbital moments and the elements' shares have a Gaussian smearing of 0.1 eV. The PAW data and the cutoff, of 561 eV, are the defaults of the DFT code."]}, "run_times": {"this_property": ["r²SCAN single point (6 atoms, 9×9×9 k-mesh, spin-polarised): 13 s on 4 vCPUs (Intel Xeon).", "NumPy and SciPy, dipolar sum over the spin density: 2 s on 4 vCPUs (Intel Xeon).", "r²SCAN single point with force-theorem magnetic anisotropy, continued from the converged state (6 atoms, 9×9×9 k-mesh, 18×18×18 k-mesh for the non-self-consistent bands, spin-polarised): 2.1 min on 4 vCPUs (Intel Xeon).", "Together these used 9.3 vCPU-minutes."]}}